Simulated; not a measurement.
{"formula": "UWB4", "space_group": "Cmmm", "property": "altermagnetism and spin splitting", "method": {"name": "r²SCAN", "program": "dft", "known_error": "Its classing of a given order agreed with a second analysis for all 137 antiferromagnets in our tests, so it is as sure as the calculated order and structure."}, "notes": ["The values leave out spin–orbit coupling.", "The remaining notes are on the crystal's structure and ground state.", "A partly filled 5f shell has several states in r²SCAN, and a calculation can end in one that is up to 0.1 eV per atom above the lowest, with another gap and another ranking of the magnetic orders. In our tests, r²SCAN's volumes for metals with moments on uranium ran from 4% too small to 7% too large.", "The moments on uranium are the spins alone, without the orbital moment, which opposes the spin and is usually as large or larger. The real moments on uranium, and their order, may be quite different, and in many such metals they vanish.", "DFT can miss strong correlation in the 5f bands of uranium, so the real states at the Fermi level may be quite different.", "r²SCAN can give a metal moments that are too large, or that the real one lacks, and can choose the wrong order."], "structure": {"cell": {"a": 7.361, "b": 9.427, "c": 3.66}, "sites": [["U", "4i", 0, 0.2001, 0], ["W", "4g", 0.3216, 0, 0], ["B", "4h", 0.1208, 0, 0.5], ["B", "4j", 0, 0.4065, 0.5], ["B", "8q", 0.2249, 0.3415, 0.5]], "relaxed_in": "r²SCAN", "starting_structure": "a calculated one from the Materials Project"}, "values": {"is_altermagnet": false, "largest_spin_moment_within_a_sphere_μB": 1.58}, "ground_state": {"method": "r²SCAN", "program": "dft", "energy_above_hull_meV_per_atom": 0, "magnetic_order": "antiferromagnetic"}, "notes_on_the_results": {"notes": ["In the calculated order, spins are opposed in all of the U–U pairs at 3.66 Å and in all at 3.77 Å. The real crystal's pattern can be another.", "It isn't an altermagnet, since a translation takes one spin's atoms to the other's, which makes the two spins' bands the same at every k-point. None of the orders that were searched is one."]}}